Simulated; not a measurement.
{"formula": "Ca2Ga", "space_group": "Pnma", "property": "orbital make-up of the electronic states", "method": {"name": "r²SCAN, with Löwdin's projections of the states", "program": "our DFT code", "known_error": "In our tests on 61 crystals, our DFT code and VASP agreed within 0.05 eV on a centre and 1 point on a share nine times in ten, but another choice of orbitals often changes a share by 10 to 60% of itself, and typically moves a centre by 0.1 eV, or by 0.3 for an early metal's d and 0.7 for a metal's p."}, "notes": ["Our DFT code projects the states on free atoms' orbitals, made orthogonal by Löwdin's method, and our own script averages over energy, so counts and shares are approximate.", "A shell's centre is the mean energy of the middle 80% of its filled states, over all its element's atoms, and its marks are the means around their 10% and 90% points. Its count includes its share of the bonds, so a formally empty shell has one too.", "Energies are from the Fermi level, and states are counted down to −17 eV. A shell may have gaps between its marks, so its centre is a mean and needn't be a level. Weight in a distant band can pull a mark far out, and the centre too.", "Densities of states are of both spins, and are converged to about 5%, except beside narrow peaks and in dips. Those at the Fermi level are averaged over about 0.1 eV, so beside a steep edge they take in its tail.", "The rest of the states lies in shells that aren't named, such as most elements' outer s, or in no orbital, as between the atoms. Most metals' empty p shells aren't projected on, so their neighbours' counts and shares take in part of that weight.", "The empty d shell of Ca is projected on for the shares, and not for the counts.", "The d shell of Ca is wide enough to take in part of the neighbours' states, so its weight at the Fermi level can be too high."], "values": {"filled_shells": {"Ga 4s": {"electrons_per_atom": 1.7, "centre_eV": -5.69, "lower_mark_eV": -6.2, "upper_mark_eV": -3.7}, "Ga 4p": {"electrons_per_atom": 3.5, "centre_eV": -0.96, "lower_mark_eV": -2.2, "upper_mark_eV": -0.2}}, "states_at_the_fermi_level_per_eV_per_atom": 0.75, "mean_states_per_eV_per_atom_in_ranges_from_the_fermi_level": {"−1.5 to 0 eV": 0.74, "−0.3 to 0 eV": 1.03, "0 to 0.3 eV": 0.6, "0 to 1.5 eV": 0.5}, "shares_at_the_fermi_level_percent": {"Ga 4p": 53, "Ca 3d": 42, "the rest": 5}, "states_at_the_fermi_level_per_eV_per_atom_of_its_element": {"Ca 3d": 0.47, "Ga 4s": 0.006, "Ga 4p": 1.18}}, "structure": {"cell": {"a": 7.174, "b": 5.118, "c": 9.506}, "sites": [["Ca", "4c", 0.0279, 0.25, 0.1878], ["Ca", "4c", 0.1623, 0.25, 0.5699], ["Ga", "4c", 0.2337, 0.25, 0.8894]], "relaxed_in": "r²SCAN", "starting_structure": "a calculated one from the Alexandria database"}, "ground_state": {"method": "r²SCAN", "program": "our DFT code", "energy_above_hull_meV_per_atom": 21, "magnetic_order": "none"}, "notes_on_the_results": {"notes": ["Within 1.5 eV of the Fermi level the density of states, per eV and atom and averaged over about 0.1 eV, is highest (1.12) at −0.15 eV. It stays above half of that from −1.03 to +0.42 eV. Within 1.5 eV of the Fermi level it is lowest (0.13) at +0.70 eV."]}, "run_times": {"this_property": ["Our DFT code, r²SCAN single point with density of states, 2 runs (12 atoms, 140 k-points, 819-point k-mesh for the density of states): 29 to 55 s each on 16 vCPUs.", "Of these, the runs added for the analysis of the shells (methods run: r²SCAN) used 7.7 vCPU-minutes.", "Of these, the runs added for the analysis of the Fermi level (methods run: r²SCAN) used 15 vCPU-minutes.", "A calculation may also rest on runs that weren't added for it."]}}